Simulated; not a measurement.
{"formula": "LaRhIn", "space_group": "P2_1/m", "property": "electric field gradients and quadrupole couplings", "method": {"name": "r²SCAN", "program": "dft", "known_error": "In our tests on 74 crystals, 83 quadrupole couplings of various elements lay typically 10% from the measured ones, and within 25% four times in five, though small ones can be far off."}, "notes": ["The gradients are for atoms at rest. Vzz is the tensor's principal value of largest size. A coupling is the size of eQVzz/h, for the isotope's tabulated quadrupole moment Q (Stone, IAEA, INDC(NDS)-0833, 2021). A site's number counts its element's sites in the structure's order.", "Spin–orbit coupling is left out, which can move the gradients at and beside In. In our tests it moved some heavy elements' by next to nothing, and Bi's in Bi₂Se₃ by over half."], "caution": "Some of these results are doubtful; see the notes after them.", "values": {"sites": {"La1": {"Vzz_1e21_V_per_m2": 9.5, "asymmetry": 0.26, "isotope": "139La", "quadrupole_coupling_size_MHz": 47.3, "highest_NQR_line_MHz": 10.1}, "La2": {"Vzz_1e21_V_per_m2": 9.34, "asymmetry": 0.28, "isotope": "139La", "quadrupole_coupling_size_MHz": 46.5, "highest_NQR_line_MHz": 9.89}, "La3": {"Vzz_1e21_V_per_m2": 5.28, "asymmetry": 0.9, "isotope": "139La", "quadrupole_coupling_size_MHz": 26.3, "highest_NQR_line_MHz": 5.14}, "Rh1": {"Vzz_1e21_V_per_m2": -9.29, "asymmetry": 0.82}, "Rh2": {"Vzz_1e21_V_per_m2": 13.7, "asymmetry": 0.45}, "Rh3": {"Vzz_1e21_V_per_m2": 16.3, "asymmetry": 0.21}, "In1": {"Vzz_1e21_V_per_m2": -2.36, "asymmetry": 0.65, "Vzz_axis": "at 51° to its shortest bond (to Rh)", "isotope": "115In", "quadrupole_coupling_size_MHz": 44.1, "highest_NQR_line_MHz": 7.08}, "In2": {"Vzz_1e21_V_per_m2": -5.18, "asymmetry": 0.29, "Vzz_axis": "at 51° to its shortest bond (to Rh)", "isotope": "115In", "quadrupole_coupling_size_MHz": 96.7, "highest_NQR_line_MHz": 16.0}, "In3": {"Vzz_1e21_V_per_m2": -6.63, "asymmetry": 0.45, "Vzz_axis": "at 52° to its shortest bond (to Rh)", "isotope": "115In", "quadrupole_coupling_size_MHz": 124, "highest_NQR_line_MHz": 20.3}}}, "structure": {"cell": {"a": 7.751, "b": 4.211, "c": 12.807, "beta": 90.69}, "sites": [["La", "2e", 0.0466, 0.25, 0.1251], ["La", "2e", 0.1658, 0.25, 0.4194], ["La", "2e", 0.557, 0.25, 0.2133], ["Rh", "2e", 0.2531, 0.25, 0.9191], ["Rh", "2e", 0.7387, 0.25, 0.4113], ["Rh", "2e", 0.7564, 0.25, 0.7456], ["In", "2e", 0.1189, 0.25, 0.7028], ["In", "2e", 0.5023, 0.25, 0.5854], ["In", "2e", 0.6365, 0.25, 0.9558]], "relaxed_in": "r²SCAN", "starting_structure": "a calculated one from the Alexandria database"}, "ground_state": {"method": "r²SCAN", "program": "dft", "energy_above_hull_meV_per_atom": 8, "magnetic_order": "none"}, "notes_on_the_results": {"notes": ["By Löwdin's projections, In1's p orbital along the axis of Vzz holds 0.76 electrons, and the two across it 0.72 each on average; In2's p orbital along the axis of Vzz holds 0.75 electrons, and the two across it 0.69 each on average; In3's p orbital along the axis of Vzz holds 0.74 electrons, and the two across it 0.68 each on average. These counts move charge from anions to cations, so they compare only between sites with like neighbours, and to about 0.03 electron. In our tests an imbalance of under 0.2 electron followed the gradient poorly.", "At La1, La2, La3, Rh1, Rh2 and Rh3, a coarser mesh of k-points may change the gradient by up to a quarter, or by 0.04 × 10²¹ V/m² where it is small.", "Where the asymmetry is near 1, Vzz's sign and axis say little.", "The remaining notes are on the crystal's structure and ground state.", "The crystal lies 8 meV per atom above another structure of this formula, one built by analogy with a form of LuRhIn, in space group Pnma."]}, "run_times": {"this_property": ["r²SCAN single point with electric field gradients, 2 runs (18 atoms): 27 s (210 k-points) and 31 s (432 k-points) on 16 vCPUs.", "r²SCAN single point (18 atoms, 210 k-points): 59 s on 16 vCPUs (Intel Xeon).", "Together these used 31 vCPU-minutes."]}}